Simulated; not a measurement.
{"formula": "ZnCoTi(PO4)3", "space_group": "R3c", "property": "band gap and magnetic moments under pressure", "method": {"name": "r²SCAN+U (U = 2.3 eV on Co and 1.4 eV on Ti), from cells of slightly less and more volume with the shape and atoms relaxed, at 0 K", "program": "dft", "known_error": "In our tests of r²SCAN on nine mostly stiff crystals without moments, the gap's dE/d ln V was on average 1.0 eV from the measured one and its dE/dP 7 meV per GPa, though a soft crystal's error per GPa can be many times that, and those tests say nothing of a magnet's slopes."}, "notes": ["The remaining notes are on the crystal's structure and ground state.", "In our tests on oxides, the gap in r²SCAN with a U missed measured ones by 0.5 eV on average, and was about as often too wide as too narrow.", "r²SCAN+U can choose the wrong magnetic order, or give one to a crystal that really has none."], "structure": {"cell": {"a": 8.543, "c": 20.397}, "sites": [["Zn", "6a", 0, 0, -0.0002], ["Co", "6a", 0, 0, 0.1409], ["Ti", "6a", 0, 0, 0.3528], ["P", "18b", 0.0388, 0.3717, 0.412], ["O", "18b", 0.0035, 0.191, 0.8067], ["O", "18b", 0.0193, 0.1824, 0.4213], ["O", "18b", 0.1414, 0.4642, 0.3505], ["O", "18b", 0.1669, 0.4833, 0.7392]], "relaxed_in": "r²SCAN+U (U = 2.3 eV on Co and 1.4 eV on Ti)", "starting_structure": "a calculated one from the Alexandria database"}, "values": {"gap_slope_with_pressure_meV_per_GPa": 28.3, "gap_slope_with_log_volume_eV": -4.13, "least_direct_gap_slope_with_log_volume_eV": -4.11, "log_moment_slope_with_log_volume": 0.0, "hydrostatic_bulk_modulus_GPa": 146}, "ground_state": {"method": "r²SCAN+U", "program": "dft", "energy_above_hull_meV_per_atom": 35, "band_gap_eV": 1.71, "magnetic_order": "antiferromagnetic", "kind_of_order_is_decided_in_this_method": false}, "notes_on_the_results": {"notes": ["With 2% less and more volume (steps of 0.02 in ln V), and the shape and atoms relaxed, in the same magnetic order, the pressure changes by +3.06 and −2.77 GPa, which is a bulk modulus of 146 GPa. Each 1% of volume changes a by 0.28% and c by 0.44%.", "The r²SCAN+U gap changes by +83 meV when squeezed and by −82 meV when stretched, so dE/d ln V is −4.13 eV and dE/dP is 28.3 meV per GPa.", "The gap stays direct, so the least direct gap has nearly the same slope.", "The integral of the spin density's size, which is 0.22 μB per atom, changes by −0.01% when squeezed and by +0.01% when stretched, so d ln m/d ln V is 0.00."]}, "run_times": {"this_property": ["r²SCAN+U relaxation in a fixed cell, 5 runs (36 atoms, 98 k-points, spin-polarised): from 82 s (5 steps) to 2.0 min (6 steps) on 16 vCPUs (AMD EPYC), summing to 8.4 min.", "r²SCAN+U single point with band energies, 3 runs (36 atoms, 98 k-points, spin-polarised): from 36 s (bands at 15 k-points) to 49 s (bands at 31 k-points) on 16 vCPUs (AMD EPYC), summing to 2.2 min.", "Together these used 2.8 vCPU-hours."]}}